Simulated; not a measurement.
{"material": "amorphous La₄₂Ta₃₁Ge₂₇ oxide", "nominal_atomic_percent": {"Ge": 9.17, "La": 14.26, "O": 66.04, "Ta": 10.53}, "how_its_cells_were_made": "The learned potential PET-MAD-S 1.6 cooled 6 melts of about 98 atoms (starting temperature 3900 to 4400 K) at 86 to 96 K/ps, with its pressure corrected to DFT's, to 45% of their starting temperature, and then to 300 K in a few ps. VASP, in r²SCAN+rVV10 without spin, then relaxed each glass's atoms and volume at 0 K. Springs kept the hot anions from pairing. So fast a quench leaves more disorder than a real glass has, and the composition may really crystallise or unmix.", "cell": "Number 6 of 6. One cell's values scatter about the glass's.", "atoms_in_the_cell": {"Ge": 9, "La": 14, "O": 64, "Ta": 10}, "structure": {"method": "A learned potential's quench, last relaxed in r²SCAN+rVV10 by our DFT code.", "cubic_cell_side_angstrom": 11.249, "positions_angstrom": {"Ge": [[2.09, 2.4, 8.72], [1.27, 5.47, 9.44], [0.52, 0.13, 7.29], [7.59, 11.18, 2.9], [0.79, 0.18, 2.2], [8.29, 6.22, 8.42], [2.92, 6.66, 0.37], [9.98, 9.97, 4.24], [3.02, 1.68, 3.46]], "La": [[6.49, 2.51, 4.8], [10.62, 7.62, 6.7], [1.39, 3.96, 1.73], [0.22, 7.33, 2.77], [4.56, 9.63, 2.99], [2.37, 4.38, 5.81], [4.36, 7.86, 7.45], [5.08, 4.14, 9.27], [6.92, 3.19, 1.29], [6.46, 6.95, 0.77], [10.45, 2.32, 4.04], [4.1, 0.4, 7.02], [7.75, 9.78, 9.22], [0.95, 9.37, 10.01]], "O": [[6.32, 4.82, 10.94], [5.62, 10.82, 9.49], [8.37, 10.99, 7.38], [0.33, 1.82, 1.87], [4.93, 6.65, 5.24], [11.17, 0.01, 3.76], [10.73, 7.95, 0.56], [8.26, 6.11, 2.24], [8.01, 8.59, 0.11], [3.41, 2.35, 1.81], [5.43, 8.03, 9.72], [0.19, 4.76, 10.68], [1.31, 4.07, 8.34], [4.17, 5.88, 1.26], [2.11, 2.74, 10.64], [0.16, 8.98, 4.85], [3.93, 9.58, 5.59], [2.9, 5.62, 10.11], [2.69, 5.44, 3.57], [8.54, 11.04, 1.47], [4.67, 4.22, 4.93], [0.7, 6.97, 8.84], [0.0, 9.8, 7.78], [1.79, 10.96, 6.12], [9.71, 9.04, 2.77], [10.69, 4.68, 2.97], [2.89, 8.32, 11.15], [8.8, 7.84, 8.2], [11.18, 3.98, 5.82], [1.2, 0.83, 8.8], [8.65, 2.83, 6.04], [2.45, 0.09, 2.88], [9.7, 2.89, 9.03], [9.17, 3.36, 0.56], [5.31, 9.4, 0.83], [8.73, 0.26, 4.3], [6.64, 6.01, 7.92], [8.58, 5.73, 10.09], [5.81, 4.59, 2.73], [2.6, 2.35, 6.99], [9.51, 5.19, 7.63], [5.37, 2.2, 11.07], [6.46, 1.23, 2.7], [2.41, 8.56, 3.49], [6.76, 9.94, 3.86], [1.77, 2.77, 4.0], [3.8, 1.92, 9.15], [10.81, 1.46, 6.67], [4.13, 5.44, 7.43], [3.25, 9.57, 8.75], [1.46, 6.24, 1.16], [7.4, 5.2, 5.13], [9.0, 9.21, 5.5], [4.24, 1.31, 4.58], [2.01, 7.63, 6.29], [5.3, 7.46, 2.85], [6.39, 9.16, 7.03], [0.43, 10.22, 1.08], [3.26, 11.09, 11.19], [6.21, 0.54, 6.0], [9.91, 10.19, 10.33], [8.41, 3.37, 3.41], [5.96, 3.47, 7.08], [9.95, 6.54, 4.64]], "Ta": [[7.4, 10.3, 6.0], [4.55, 5.79, 3.42], [8.88, 5.27, 3.71], [9.68, 4.2, 10.34], [4.52, 9.59, 10.34], [2.11, 9.14, 5.24], [10.01, 3.27, 7.09], [5.8, 5.19, 6.25], [3.63, 1.65, 11.2], [9.56, 9.4, 0.75]]}}, "density": {"method": "The volume that VASP's r²SCAN+rVV10 gave after the learned potential's quench.", "known_error": "It was 4% from the measured density (root mean square) in 45 oxide glasses and dense films.", "g_per_cm3": 6.34}, "thermal_conductivity": {"method": "Calculated by the harmonic theory of Allen and Feldman, in r²SCAN+rVV10 without spin, by our plane-wave PAW DFT code. That relaxed the cell's atoms again at its volume, to 0.003 eV/Å, and found its force constants by perturbation theory, at 500 eV and Γ. They were interpolated to 4×4×4 wavevectors, with the long-ranged forces of the Born charges. A mode's diffusivity sums its couplings to the others by the heat flux, and we gave that sum's delta function a Gaussian's standard deviation of 1 meV, which is four spacings of the lower half of the modes. The modes have Bose–Einstein statistics, and the structure is frozen at every temperature. Anharmonicity, the long free paths of sound waves, any electrons' heat and a film's interfaces are left out.", "known_error": "It usually reads low, and it failed its check on films. For about 55 bulk oxide glasses at room temperature, it gave a median 0.8 of the measured value, and 0.65 to 1.1 for eight in ten. About a quarter of those were measured as diffusivities, which we multiplied by our own heat capacities. For 19 oxide and nitride films the median was 0.8 too, but that range was 0.5 to 1.6, and it predicted the changes between one laboratory's films no better than assuming none. In–Zn and In–Ga–Zn oxides read 0.45 to 0.75, and no oxide of Hf or Zr could be checked. Other temperatures are nearly unchecked, and the cold values can be much lower still, as Si₃N₄'s was at 100 K.", "at_300_k_w_per_m_k": 0.61, "along_x_y_and_z_at_300_k_w_per_m_k": [0.629, 0.556, 0.646], "by_temperature_w_per_m_k": {"100 K": 0.343, "150 K": 0.449, "200 K": 0.522, "250 K": 0.574, "300 K": 0.61, "400 K": 0.657, "500 K": 0.683, "600 K": 0.699}}, "dielectric_response": {"method": "Perturbation theory in r²SCAN+rVV10 by our DFT code, on a shifted 2×2×2 mesh, with the ions' part from the harmonic modes at Γ. One soft mode can dominate that part in a cell.", "known_error": "These weren't themselves checked against measurements. In 356 oxide cells both constants were a median 2% above those of a method in VASP, whose static constant erred by about 25% against measured oxides. That one was 1.6 to 1.8 times too high for five of nine films with much La or Zr, and only 0.4 to 0.6 of the four highest measured constants, those of Nb₂O₅, SrTa₂O₆, LaLuO₃ and a bismuth borate.", "electronic_dielectric_constant": 3.82, "static_dielectric_constant": 16.0, "mean_born_charges_e": {"Ge": 3.47, "La": 4.24, "O": -2.21, "Ta": 5.09}}, "run_times": ["r²SCAN+rVV10 relaxation, perturbation theory with a field and Allen–Feldman sums in our DFT code (97 atoms): 658 s on 16 vCPUs (AMD EPYC)."]}